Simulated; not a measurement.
{"formula": "CdBeS2", "space_group": "I-42d", "property": "point defect", "of": {"defect": "V on Cd's site"}, "method": {"name": "HSE06 supercell at one k-point, with the atoms held where r²SCAN left them after a search in PBEsol, and corrected for its size", "program": "VASP 6.6.1, with our DFT code for the band gap and the permittivities, and pydefect 0.10.1 for the correction", "known_error": "Twelve levels of V to Ni in five semiconductors, none an oxide or halide, lay 0.2 eV too near the valence band on average and up to 0.75."}, "notes": ["Charges from +3 to −3 were calculated, in a supercell of 48 atoms whose images lie 10.0 Å apart. There, at one mean-value k-point, away from Γ, VASP relaxed 41 defect structures with PBEsol, and then, with r²SCAN, the best at each charge that the defect held. A relaxation stops, often at its first step in the second functional, once it is predicted to gain under 4 meV more in the first or 8 meV in the second, and that gain is counted. One that runs out of steps may have up to 50 meV left. The size correction (after Kumagai and Oba) uses a static permittivity of 8.9 to 9.0 by axis.", "VASP then ran HSE06 on five of the defect's structures and on the perfect cell, with the atoms held. Those are the states that were stable in r²SCAN or might become so, with any other spin that lay lowest in PBEsol but that neither of the two could hold, and the hybrid hasn't tested any other charge. The valence-band top is the perfect cell's highest level, moved by r²SCAN's step from its k-point to the true top, and the gap of 3.5 eV is HSE06's by our DFT code.", "Where V has a partly filled d or f shell, its levels are less sure, since its structures and spins come from semilocal functionals, and a hybrid too can misplace such a shell.", "Only the nearest neighbours are listed, so longer bonds may be left out.", "The remaining notes are on the crystal's structure and ground state.", "The gap in r²SCAN is typically 20 to 30% too narrow, by our tests."], "caution": "Some of these results are doubtful; see the notes after them.", "values": {"host_band_gap_eV": 3.52, "stable_charges": [1, 0, -1], "transition_levels": [{"charges": "+1/0", "above_valence_band_eV": 1.53, "below_conduction_band_eV": 2.0}, {"charges": "0/-1", "above_valence_band_eV": 3.51, "below_conduction_band_eV": 0.01}]}, "structure": {"cell": {"a": 5.47, "c": 10.183}, "sites": [["Cd", "4a", 0, 0, 0], ["Be", "4b", 0, 0, 0.5], ["S", "8d", 0.3137, 0.25, 0.125]], "relaxed_in": "r²SCAN", "starting_structure": "a calculated one from the Alexandria database"}, "ground_state": {"method": "r²SCAN", "program": "our DFT code", "energy_above_hull_meV_per_atom": 36, "magnetic_order": "none"}, "notes_on_the_results": {"notes": ["As the Fermi level rises through the gap, the defect's charge goes from +1 to 0, then −1. (+1/0) lies 1.53 eV above the valence-band top and 2.00 eV below the conduction-band bottom. (0/−1) lies 3.51 eV above the valence-band top and 0.01 eV below the conduction-band bottom.", "Counting from the valence-band top, the study from r²SCAN's energies, in the same gap, has (+2/+1) at 0.10 eV; (+1/0) at 1.78 eV; (0/−1) at 3.46 eV.", "At a charge of +1, with two unpaired electrons and 91% of the atoms' spin on one V, it has 4 S at 2.37 Å, where Cd had 4 S at 2.54 Å. At a charge of 0, with three unpaired electrons and 95% of the atoms' spin on one V, it has 4 S at 2.44 to 2.49 Å, where Cd had 4 S at 2.54 Å. At a charge of −1, with four unpaired electrons and 93% of the atoms' spin on one V, it has 4 S at 2.49 Å, where Cd had 4 S at 2.54 Å.", "The level (0/−1) lies so near the conduction-band bottom that the charge −1 may not be stable. HSE06 often makes so wide a gap too narrow, by a few tenths of an eV or, in the widest, by over 2 eV, so levels may lie further from one edge or both than is given, and one just inside the true gap may be missed."]}, "run_times": {"this_property": ["Our DFT code, r²SCAN single point (8 atoms, 75 k-points): 7 s on 4 vCPUs (Intel Xeon).", "Our DFT code, HSE06 single point (8 atoms, 75 k-points): 28 s on 16 vCPUs (Intel Xeon).", "Our DFT code, r²SCAN single point with band energies (8 atoms, 147 k-points, bands at 4 k-points): 8 s on 4 vCPUs (Intel Xeon).", "Our DFT code, r²SCAN DFPT Γ-point phonons, permittivity and Born charges with their ground state (8 atoms, 5×5×5 k-mesh, further k-points of its own for the field's response): 19 s on 16 vCPUs (AMD EPYC).", "pydefect, finite-size charge corrections, 47 runs: 2 to 4 s each on 4 vCPUs, summing to 2.0 min.", "Its runs, timed or not, include those on the perfect crystal, and the semilocal search for the defect's structures."]}}